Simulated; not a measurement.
{"formula": "LiTiO(PO4)", "space_group": "P-1", "property": "orbital make-up of the electronic states", "method": {"name": "r²SCAN, with Löwdin's projections of the states", "program": "our DFT code", "known_error": "In our tests on 61 crystals, our DFT code and VASP agreed within 0.05 eV on a centre and 1 point on a share nine times in ten, but another choice of orbitals often changes a share by 10 to 60% of itself, and typically moves a centre by 0.1 eV, or by 0.3 for an early metal's d and 0.7 for a metal's p."}, "notes": ["Our DFT code projects the states on free atoms' orbitals, made orthogonal by Löwdin's method, and our own script averages over energy, so counts and shares are approximate.", "A shell's centre is the mean energy of the middle 80% of its filled states, over all its element's atoms, and its marks are the means around their 10% and 90% points. Its count includes its share of the bonds, so a formally empty shell has one too.", "What a shell has below the lowest energy that is counted, as in the 2s bands of N, O and F, is left out, so its count can be short.", "Energies are from the valence-band top, and states are counted down to −12 eV. A shell may have gaps between its marks, so its centre is a mean and needn't be a level. Weight in a distant band can pull a mark far out, and the centre too.", "The shares of the highest filled and the lowest empty state are means over any states that are degenerate with them. Those within 0.3 eV can differ, since a flatter band nearby can outweigh that state.", "The rest of the states lies in shells that aren't named, such as most elements' outer s, or in no orbital, as between the atoms. Most metals' empty p shells aren't projected on, so their neighbours' counts and shares take in part of that weight.", "The remaining notes are on the crystal's structure and ground state.", "A real form can lie above another if it is made at high pressure or temperature. DFT can also misrank two forms, as r²SCAN puts rutile above anatase, and hcp Co above bcc.", "In a wide-gap oxide of Ti, V, Nb, Ta, Mo or W, the gap in r²SCAN is typically 0 to 15% below the measured edge of absorption, by our tests."], "structure": {"cell": {"a": 6.902, "b": 7.156, "c": 7.878, "alpha": 90.61, "beta": 91.4, "gamma": 117.05}, "sites": [["Li", "2i", 0.1915, 0.1884, 0.064], ["Li", "2i", 0.2886, 0.7083, 0.436], ["Ti", "2i", 0.252, 0.9813, 0.7369], ["Ti", "2i", 0.2543, 0.4835, 0.7621], ["P", "2i", 0.2311, 0.761, 0.0943], ["P", "2i", 0.2695, 0.2476, 0.4055], ["O", "2i", 0.0533, 0.0894, 0.3207], ["O", "2i", 0.0756, 0.6554, 0.239], ["O", "2i", 0.1469, 0.8854, 0.9799], ["O", "2i", 0.2291, 0.7406, 0.6681], ["O", "2i", 0.2452, 0.4189, 0.5095], ["O", "2i", 0.2674, 0.2595, 0.8303], ["O", "2i", 0.2594, 0.5947, 0.9886], ["O", "2i", 0.361, 0.1326, 0.522], ["O", "2i", 0.4201, 0.3445, 0.2564], ["O", "2i", 0.4463, 0.9126, 0.1826]], "relaxed_in": "r²SCAN", "starting_structure": "a measured one from the Crystallography Open Database"}, "values": {"filled_shells": {"Ti 3d": {"electrons_per_atom": 1.9, "centre_eV": -2.94, "lower_mark_eV": -6.0, "upper_mark_eV": -0.9}, "P 3p": {"electrons_per_atom": 1.0, "centre_eV": -5.21, "lower_mark_eV": -5.9, "upper_mark_eV": -2.6}, "O 2p": {"electrons_per_atom": 5.0, "centre_eV": -2.55, "lower_mark_eV": -5.9, "upper_mark_eV": -0.5}}, "shares_within_0.3_eV_of_the_valence_band_top_percent": {"O 2p": 95, "Ti 3d": 3, "the rest": 2}, "shares_within_0.3_eV_of_the_conduction_band_bottom_percent": {"Ti 3d": 86, "O 2p": 10, "P 3p": 2, "the rest": 3}, "shares_of_the_highest_filled_state_percent": {"O 2p": 96, "Ti 3d": 2, "the rest": 1}, "shares_of_the_lowest_empty_state_percent": {"Ti 3d": 88, "O 2p": 6, "P 3p": 3, "the rest": 3}}, "ground_state": {"method": "r²SCAN", "program": "our DFT code", "energy_above_hull_meV_per_atom": 14, "magnetic_order": "none"}, "notes_on_the_results": {"notes": ["The remaining notes are on the crystal's structure and ground state.", "The crystal lies 14 meV per atom above another structure of this formula, a measured one (COD 1528405) in space group Pnma."]}, "run_times": {"this_property": ["Our DFT code, r²SCAN single point with density of states (32 atoms, 4×4×4 k-mesh, 567-point k-mesh for the density of states): 85 s on 16 vCPUs (AMD EPYC)."]}}